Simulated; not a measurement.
{"formula": "K3SmAs2S8", "space_group": "C2/c", "property": "dielectric response", "method": {"name": "r²SCAN perturbation theory for the field, and r²SCAN+rVV10 finite displacements for the vibrations, at 0 K", "program": "our DFT code", "known_error": "In our tests against measurements, in r²SCAN, electronic permittivities of main-group and closed-shell compounds were typically 4% too high (65 crystals), and static ones under 20 were 4% off (85, mostly measured at room temperature), but no tested crystal had 4f in the core without being an oxide."}, "notes": ["The indices and the reflectance, at normal incidence, hold well below the gap and above the vibrations, and the polarisability is by Clausius and Mossotti's relation. A single permittivity is a mean over directions, and the single index and the reflectance follow from the mean electronic permittivity. The principal indices are listed lowest first, and the birefringence is their spread.", "Tensors have x along a and y in the plane of a and b, and a Born tensor is that of the atom at its site's listed position, with a row for each direction of the field. An element's sites are numbered in the structure's order.", "The listed frequencies are harmonic, at Γ and transverse, with each degenerate set given once. Stability away from Γ wasn't calculated.", "The remaining notes are on the crystal's structure and ground state.", "Sm is calculated as trivalent, with its 4f electrons held in the core, so their moment and levels are left out. Its PAW file is pslibrary's, regenerated with an added f projector that was set by agreement with VASP.", "Sm's empty 4f level may really lie below the conduction band, and narrow the gap.", "The gap in r²SCAN+rVV10 is typically 20 to 30% too narrow, by our tests."], "structure": {"cell": {"a": 10.365, "b": 18.595, "c": 8.753, "beta": 116.46}, "sites": [["K", "4a", 0, 0, 0], ["K", "4e", 0, 0.2362, 0.25], ["K", "4e", 0, 0.4957, 0.25], ["Sm", "4e", 0, 0.7435, 0.25], ["As", "8f", 0.219, 0.3785, 0.1047], ["S", "8f", 0.0118, 0.3576, 0.5161], ["S", "8f", 0.1833, 0.1755, 0.6488], ["S", "8f", 0.2005, 0.1714, 0.0618], ["S", "8f", 0.2456, 0.0085, 0.872]], "relaxed_in": "r²SCAN+rVV10", "starting_structure": "a measured one from the Crystallography Open Database"}, "values": {"static_permittivity": 9.29, "electronic_permittivity": 4.05, "ionic_permittivity": 5.25, "refractive_index": 2.01, "principal_refractive_indices": [1.877, 2.072, 2.08], "birefringence": 0.203, "reflectance_below_the_gap": 0.113, "electronic_polarisability_Å3_per_formula_unit": 45.4, "static_permittivity_tensor": [[7.69, 0, 1.09], [0, 12.4, 0], [1.09, 0, 7.79]], "electronic_permittivity_tensor": [[3.81, 0, 0.39], [0, 4.29, 0], [0.39, 0, 4.04]], "born_charges_e": [{"site": "K1", "mean": 1.2, "tensor": [[1.27, 0.21, 0.1], [0.26, 1.16, -0.54], [0.2, -0.3, 1.17]]}, {"site": "K2", "mean": 1.35, "tensor": [[1.52, 0, -0.32], [0, 1.01, 0], [-0.33, 0, 1.52]]}, {"site": "K3", "mean": 1.2, "tensor": [[1.1, 0, -0.09], [0, 1.3, 0], [-0.16, 0, 1.19]]}, {"site": "Sm", "mean": 3.13, "tensor": [[2.86, 0, 1.03], [0, 3.24, 0], [1.03, 0, 3.29]]}, {"site": "As", "mean": 2.38, "tensor": [[1.85, -0.28, 0.54], [-0.03, 2.9, 0.03], [0.51, 0.04, 2.38]]}, {"site": "S1", "mean": -1.39, "tensor": [[-1.45, 0.13, -0.37], [-0.05, -1.33, 0.38], [-0.35, 0.54, -1.39]]}, {"site": "S2", "mean": -1.56, "tensor": [[-1.27, 0.52, -0.26], [0.36, -1.42, 0.34], [-0.17, 0.53, -1.98]]}, {"site": "S3", "mean": -1.53, "tensor": [[-1.61, 0.43, -0.15], [0.32, -1.35, -0.15], [-0.2, -0.15, -1.62]]}, {"site": "S4", "mean": -1.34, "tensor": [[-0.89, -0.04, -0.11], [-0.29, -2.15, -0.17], [-0.15, -0.21, -0.97]]}], "infrared_active_frequencies_cm-1": [23, 36, 45, 54, 57, 67, 73, 76, 82, 96, 101, 103, 108, 116, 119, 127, 129, 135, 141, 141, 143, 150, 172, 173, 186, 188, 202, 202, 206, 228, 231, 242, 259, 261, 385, 386, 401, 406, 418, 419, 447, 449], "permittivity_that_each_adds": [0.19, 1.56, 0.04, 0.13, 0.0, 0.17, 0.09, 0.12, 0.36, 0.16, 0.02, 0.21, 0.0, 0.02, 0.58, 0.01, 0.3, 0.01, 0.08, 0.05, 0.01, 0.07, 0.01, 0.04, 0.02, 0.0, 0.09, 0.11, 0.21, 0.0, 0.05, 0.04, 0.08, 0.07, 0.01, 0.0, 0.0, 0.13, 0.08, 0.01, 0.01, 0.11], "other_optical_frequencies_cm-1": [50, 56, 64, 65, 71, 79, 80, 81, 82, 91, 108, 109, 115, 119, 125, 136, 141, 150, 156, 160, 171, 186, 190, 205, 214, 220, 223, 228, 234, 250, 268, 383, 387, 401, 407, 410, 419, 442, 456], "highest_polar_longitudinal_frequency_cm-1": 469}, "ground_state": {"method": "r²SCAN+rVV10", "program": "our DFT code", "energy_above_hull_meV_per_atom": 0, "magnetic_order_without_4f_moments": "none"}, "notes_on_the_results": {"notes": ["Of the 5.25 that the ions add to the mean permittivity, 1.56 comes from the vibration at 36 cm⁻¹ (kinetic energy 91% K) and 0.58 from that at 119 cm⁻¹ (33% S, 29% K, 23% Sm and 15% As). The lowest vibration that adds 0.1 or more is at 23 cm⁻¹ (99% K), and adds 0.19. The polar vibrations' mean frequency, weighted by what each adds and taken over inverse squares, is 53 cm⁻¹.", "The lowest optical vibration's kinetic energy is 99% K, and the highest one's 63% S and 37% As.", "The structure's symmetry forbids piezoelectricity."]}, "run_times": {"this_property": ["Our DFT code, r²SCAN+rVV10 finite-difference Γ-point phonons with their ground state (28 atoms, 3×3×3 k-mesh): 1.7 h on 16 vCPUs (Intel Xeon).", "Our DFT code, r²SCAN DFPT permittivity and Born charges with their ground state (28 atoms, 3×3×3 k-mesh, 4×4×4 k-mesh for the field's response in a reduced basis): 4.9 min on 16 vCPUs (AMD EPYC).", "Together these used 28 vCPU-hours."]}}